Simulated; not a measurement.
{"formula": "Mg2MnPd9", "space_group": "P4/mmm", "property": "electric field gradients and quadrupole couplings", "method": {"name": "r²SCAN", "program": "our DFT code", "known_error": "In our tests on 74 crystals, none a known magnet or with a U, 83 quadrupole couplings lay typically 10% from the measured ones, but small ones can be far off, and in four salts with nearly degenerate d orbitals Fe's Mössbauer splittings were mostly 1.6 to 3 times too large."}, "notes": ["The gradients are for atoms at rest. Vzz is the tensor's principal value of largest size. A coupling is the size of eQVzz/h, for the isotope's tabulated quadrupole moment Q (Stone, IAEA, INDC(NDS)-0833, 2021). A site's number counts its element's sites in the structure's order.", "The gradients are those of the magnetic state, whose order, uneven filling of the orbitals or slight distortion can give a site a gradient or an asymmetry that the structure's symmetry forbids. Where it makes a site's atoms differ, the largest is given. An NQR line leaves out the hyperfine field of that order, which would split it.", "The remaining notes are on the crystal's structure and ground state.", "r²SCAN can give a metal moments that are too large, or that the real one lacks, and can choose the wrong order."], "caution": "Some of these results are doubtful; see the notes after them.", "structure": {"cell": {"a": 3.919, "c": 11.772}, "sites": [["Mg", "2g", 0, 0, 0.3328], ["Mn", "1a", 0, 0, 0], ["Pd", "1c", 0.5, 0.5, 0], ["Pd", "2e", 0, 0.5, 0.5], ["Pd", "2h", 0.5, 0.5, 0.3319], ["Pd", "4i", 0, 0.5, 0.1641]], "relaxed_in": "r²SCAN", "starting_structure": "a calculated one from the Alexandria database"}, "values": {"sites": {"Mg": {"Vzz_1e21_V_per_m2": 0.02}, "Mn": {"Vzz_1e21_V_per_m2": -0.26, "asymmetry": 0.0, "Vzz_axis": "along c", "isotope": "55Mn", "quadrupole_coupling_size_MHz": 2.07, "highest_NQR_line_MHz": 0.622}, "Pd1": {"Vzz_1e21_V_per_m2": -2.23, "asymmetry": 0.0, "isotope": "105Pd", "quadrupole_coupling_size_MHz": 35.6, "highest_NQR_line_MHz": 10.7}, "Pd2": {"Vzz_1e21_V_per_m2": -3.94, "asymmetry": 0.27, "isotope": "105Pd", "quadrupole_coupling_size_MHz": 62.8, "highest_NQR_line_MHz": 18.6}, "Pd3": {"Vzz_1e21_V_per_m2": -4.04, "asymmetry": 0.0, "isotope": "105Pd", "quadrupole_coupling_size_MHz": 64.5, "highest_NQR_line_MHz": 19.3}, "Pd4": {"Vzz_1e21_V_per_m2": -3.09, "asymmetry": 0.27, "isotope": "105Pd", "quadrupole_coupling_size_MHz": 49.2, "highest_NQR_line_MHz": 14.6}}}, "ground_state": {"method": "r²SCAN", "program": "our DFT code", "energy_above_hull_meV_per_atom": 7, "magnetic_order": "antiferromagnetic"}, "notes_on_the_results": {"notes": ["At Mn, a coarser mesh of k-points changes the gradient by 11%.", "By Löwdin's projections, Mn's d orbitals hold 5.42 electrons, and dxy + dx²−y² − (dxz + dyz)/2 − dz² is −0.01, with z along the axis of Vzz. These counts move charge from anions to cations, so they compare only between sites with like neighbours, and to about 0.03 electron. A positive imbalance makes Vzz more positive, but uneven p orbitals, which aren't counted, often outweigh it.", "The gradient at Pd1, Pd2, Pd3 and Pd4 is what is left of large parts that cancel. In our repeats of gradients over 0.3 × 10²¹ V/m² that passed our other checks, our DFT code's and VASP's sizes differed by over a quarter at 3 of 36 sites of Pd and 12 of 55 of Pt.", "At Mg, Pd1, Pd2, Pd3 and Pd4, a coarser mesh of k-points may change the gradient by up to a quarter, or by 0.04 × 10²¹ V/m² where it is small.", "At Mg the asymmetry comes out as 0.00, and 25Mg's coupling and highest NQR line as 0.104 and 0.031 MHz. Only Vzz is given as a value, and it shows only that the gradient is near zero, since in a metal so small a one may be mostly the k-mesh's noise."]}, "run_times": {"this_property": ["Our DFT code, r²SCAN single point with electric field gradients, 2 runs (24 atoms, spin-polarised): 43 s (324 k-points) and 67 s (512 k-points) on 16 vCPUs (AMD EPYC).", "Our DFT code, r²SCAN single point (24 atoms, 324 k-points, spin-polarised): 65 s on 16 vCPUs (AMD EPYC).", "Together these used 47 vCPU-minutes."]}}